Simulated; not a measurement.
{"series": "CH3CH2OH* → CH3CH2O* + H* on Mo(110)", "what_changes": "the layer that covers the face", "about": "These values are gathered from the members' own records, and the series may have further members that aren't given here. A pair of members is compared in the methods that have both. The methods disagree on it if two put it in opposite orders, each by more than any stated margin, and it's otherwise too close to tell if one is within that margin. Signs are counted likewise. A percentage is null where the mean size is within the margin. Agreement between methods doesn't show that they're right.", "quantities": [{"quantity": "the top above the free molecule, in eV", "methods_and_checks": ["Plane-wave PAW DFT. rev-vdW-DF2 made the structures and vibrations, from starts that learned potentials proposed, and r²SCAN+rVV10, optB88-vdW and RPBE are single points on those structures. optB88-vdW is close kin to rev-vdW-DF2, so their agreement shows little. RPBE has no dispersion, so it binds large fragments too weakly, to the slab and to each other. A star marks what is adsorbed. Energies are electronic, with no zero-point energy unless they say so. PET-MAD ran with D3 dispersion. A covered cell keeps its whole layer, and no barrier to getting through that is counted. Against 15 barriers of small molecules on Ru, Rh, Ir and NiAl, derived from measurements (three are those of functionals that match molecular beams, one of them RPBE), the mean absolute error was 0.41 eV (46% of the mean size) in rev-vdW-DF2, 0.50 (55%) in r²SCAN+rVV10, 0.35 (39%) in optB88-vdW and 0.16 (18%) in RPBE. On average rev-vdW-DF2 put the 7 from the gas 0.56 eV (77%) too low, the 5 splittings on the surface 0.29 eV (31%) too low and the 3 recombinations 0.28 eV (22%) too high. In rev-vdW-DF2, 29 differences between them of over 0.2 eV (0.87 on average) were 58% off, and 86% had the right sign. So rev-vdW-DF2 missed our pass mark (0.2 eV and 25%, with differences under 50% off and 85% right in sign). RPBE met it. Trends between faces are barely tested. No measured case had a halogen, a precursor or a large ligand, or was on Mo or a silicide. That check is of clean faces. Among spectators only two values were checked, water's binding among O on Ru and CO's barrier to burning among O on Rh (with 0.44 of a layer, against the measured 0.5), and the mean absolute error was 0.18 eV (20% of the mean size) in rev-vdW-DF2, 0.33 (37%) in r²SCAN+rVV10, 0.18 (21%) in optB88-vdW and 0.27 (30%) in RPBE. These are too few for a pass."], "members": [{"member": "none", "rev-vdW-DF2": -0.69, "r²SCAN+rVV10": -0.82, "optB88-vdW": -0.7, "RPBE": 0.15}, {"member": "PhMe*, 2 in the cell, or 1.1 a nm² (PhMe is toluene, C7H8)", "note": "Its own record lists doubts.", "rev-vdW-DF2": -0.63, "r²SCAN+rVV10": -0.76, "optB88-vdW": -0.66, "RPBE": 0.25}, {"member": "C6H6*, 3 in the cell, or 1.7 a nm² (C6H6 is benzene, C6H6)", "note": "Its own record lists doubts.", "rev-vdW-DF2": -0.63, "r²SCAN+rVV10": -0.75, "optB88-vdW": -0.67, "RPBE": 0.39}, {"member": "PhEt*, 3 in the cell, or 1.7 a nm² (PhEt is ethylbenzene, C8H10)", "note": "Its own record lists doubts.", "rev-vdW-DF2": -0.58, "r²SCAN+rVV10": -0.68, "optB88-vdW": -0.63, "RPBE": 0.49}, {"member": "CH2CHCHCH2*, 2 in the cell, or 1.8 a nm²", "note": "Its own record lists doubts. ", "rev-vdW-DF2": -0.57, "r²SCAN+rVV10": -0.7, "optB88-vdW": -0.6, "RPBE": 0.38}, {"member": "(Cp)*, 4 in the cell, or 2.3 a nm² (Cp is cyclopentadienyl, C5H5)", "note": "Its own record lists doubts.", "rev-vdW-DF2": -0.48, "r²SCAN+rVV10": -0.61, "optB88-vdW": -0.53, "RPBE": 0.65}, {"member": "(EtCp)*, 4 in the cell, or 2.3 a nm² (EtCp is ethylcyclopentadienyl, C7H9)", "note": "Its own record lists doubts.", "rev-vdW-DF2": -0.32, "r²SCAN+rVV10": -0.38, "optB88-vdW": -0.45, "RPBE": 0.88}, {"member": "acac*, 4 in the cell, or 2.3 a nm² (acac is acetylacetonate, C5H7O2)", "note": "Its own record lists doubts. ", "rev-vdW-DF2": -0.3, "r²SCAN+rVV10": -0.48, "optB88-vdW": -0.27, "RPBE": 0.94}, {"member": "CH2CHCH2*, 3 in the cell, or 2.7 a nm²", "note": "Its own record lists doubts.", "rev-vdW-DF2": -0.46, "r²SCAN+rVV10": -0.56, "optB88-vdW": -0.51, "RPBE": 0.53}, {"member": "(CH3)3CN*, 5 in the cell, or 2.9 a nm²", "note": "Its own record lists doubts.", "rev-vdW-DF2": -0.25, "r²SCAN+rVV10": -0.35, "optB88-vdW": -0.33, "RPBE": 1.13}, {"member": "PF3*, 4 in the cell, or 3.6 a nm²", "note": "Its own record lists doubts.", "rev-vdW-DF2": -0.95, "r²SCAN+rVV10": -1.03, "optB88-vdW": -1.03, "RPBE": 0.04}, {"member": "N(CH3)2*, 5 in the cell, or 4.5 a nm²", "note": "Its own record lists doubts. ", "rev-vdW-DF2": -0.06, "r²SCAN+rVV10": -0.14, "optB88-vdW": -0.17, "RPBE": 1.17}, {"member": "Br*, 6 in the cell, or 5.3 a nm²", "note": "Its own record lists doubts. ", "rev-vdW-DF2": -0.26, "r²SCAN+rVV10": -0.35, "optB88-vdW": -0.3, "RPBE": 0.79}, {"member": "I*, 6 in the cell, or 5.3 a nm²", "note": "Its own record lists doubts. ", "rev-vdW-DF2": -0.32, "r²SCAN+rVV10": -0.43, "optB88-vdW": -0.32, "RPBE": 0.71}, {"member": "Cl*, 10 in the cell, or 8.9 a nm²", "note": "Its own record lists doubts.", "rev-vdW-DF2": 0.5, "r²SCAN+rVV10": 0.33, "optB88-vdW": 0.49, "RPBE": 1.9}, {"member": "CO*, 12 in the cell, or 10.7 a nm²", "note": "Its own record lists doubts.", "rev-vdW-DF2": -0.02, "r²SCAN+rVV10": -0.32, "optB88-vdW": 0.04, "RPBE": 1.67}, {"member": "F*, 12 in the cell, or 10.7 a nm²", "note": "Its own record lists doubts. ", "rev-vdW-DF2": -0.45, "r²SCAN+rVV10": -0.55, "optB88-vdW": -0.48, "RPBE": 0.5}, {"member": "O*, 12 in the cell, or 10.7 a nm²", "note": "Its own record lists doubts. ", "rev-vdW-DF2": -0.49, "r²SCAN+rVV10": -0.57, "optB88-vdW": -0.5, "RPBE": 0.6}], "agreement": {"margin": 0.05, "all methods but RPBE": {"on_each_member's_sign": {"agree": 17, "disagree": 0, "too_close_to_tell": 1}, "on_each_pair's_order": {"agree": 125, "disagree": 3, "too_close_to_tell": 25}}, "all methods": {"on_each_member's_sign": {"agree": 1, "disagree": 16, "too_close_to_tell": 1}, "on_each_pair's_order": {"agree": 122, "disagree": 7, "too_close_to_tell": 24}}, "r²SCAN+rVV10 against rev-vdW-DF2": {"on_each_member's_sign": {"agree": 17, "disagree": 0, "too_close_to_tell": 1}, "on_each_pair's_order": {"agree": 131, "disagree": 0, "too_close_to_tell": 22}, "mean_difference": -0.122, "mean_absolute_difference_as_percent_of_the_mean_size": 27.5, "mean_absolute_difference_in_changes_between_members_as_percent_of_their_mean_size": 15.4}, "optB88-vdW against rev-vdW-DF2": {"on_each_member's_sign": {"agree": 17, "disagree": 0, "too_close_to_tell": 1}, "on_each_pair's_order": {"agree": 130, "disagree": 0, "too_close_to_tell": 23}, "mean_difference": -0.0367, "mean_absolute_difference_as_percent_of_the_mean_size": 10.6, "mean_absolute_difference_in_changes_between_members_as_percent_of_their_mean_size": 15.1}, "RPBE against rev-vdW-DF2": {"on_each_member's_sign": {"agree": 1, "disagree": 15, "too_close_to_tell": 2}, "on_each_pair's_order": {"agree": 131, "disagree": 1, "too_close_to_tell": 21}, "mean_difference": 1.12, "mean_absolute_difference_as_percent_of_the_mean_size": 252.9, "mean_absolute_difference_in_changes_between_members_as_percent_of_their_mean_size": 67.6}}}]}